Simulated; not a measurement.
{"formula": "CaAl2Se2S2", "space_group": "Cccm", "property": "orbital make-up of the electronic states", "method": {"name": "r²SCAN, with Löwdin's projections of the states", "program": "our DFT code", "known_error": "In our tests on 61 crystals, our DFT code and VASP agreed within 0.05 eV on a centre and 1 point on a share nine times in ten, but another choice of orbitals often changes a share by 10 to 60% of itself, and typically moves a centre by 0.1 eV, or by 0.3 for an early metal's d and 0.7 for a metal's p."}, "notes": ["Our DFT code projects the states on free atoms' orbitals, made orthogonal by Löwdin's method, and our own script averages over energy, so counts and shares are approximate.", "A shell's centre is the mean energy of the middle 80% of its filled states, over all its element's atoms, and its marks are the means around their 10% and 90% points. Its count includes its share of the bonds, so a formally empty shell has one too.", "Energies are from the valence-band top, and states are counted down to −17 eV. A shell may have gaps between its marks, so its centre is a mean and needn't be a level. Weight in a distant band can pull a mark far out, and the centre too.", "The shares of the highest filled and the lowest empty state are means over any states that are degenerate with them. Those within 0.3 eV can differ, since a flatter band nearby can outweigh that state.", "The empty d shell of Ca is projected on for the shares, and not for the counts.", "The d shell of Ca is wide enough to take in part of the neighbours' states, so its weight in the filled states can be too high.", "These states are calculated without spin–orbit coupling, which would split Se 4p.", "The remaining notes are on the crystal's structure and ground state.", "The gap in r²SCAN is typically 20 to 30% too narrow, by our tests."], "caution": "Some of these results are doubtful; see the notes after them.", "structure": {"cell": {"a": 6.097, "b": 10.327, "c": 10.559}, "sites": [["Ca", "4a", 0, 0, 0.25], ["Al", "8l", 0.0075, 0.2639, 0], ["Se", "8k", 0.25, 0.25, 0.3289], ["S", "8l", 0.227, 0.0849, 0]], "relaxed_in": "r²SCAN", "starting_structure": "a calculated one, made by putting other elements into a structure from the Materials Project or the Crystallography Open Database and relaxing it with the learned potential PET-OMat"}, "values": {"filled_shells": {"Al 3p": {"electrons_per_atom": 1.6, "centre_eV": null, "lower_mark_eV": null, "upper_mark_eV": -1.4}, "Se 4p": {"electrons_per_atom": 4.8, "centre_eV": -1.81, "lower_mark_eV": -4.3, "upper_mark_eV": -0.5}, "S 3p": {"electrons_per_atom": 4.9, "centre_eV": -2.14, "lower_mark_eV": -4.5, "upper_mark_eV": -0.7}}, "shares_within_0.3_eV_of_the_valence_band_top_percent": {"Se 4p": 56, "S 3p": 38, "Ca 3d": 2, "Al 3p": 2, "the rest": 2}, "shares_within_0.3_eV_of_the_conduction_band_bottom_percent": {"Ca 3d": 40, "Al 3p": 10, "Se 4p": 5, "S 3p": 4, "the rest": 41}, "shares_of_the_highest_filled_state_percent": {"Se 4p": 60, "S 3p": 36, "Ca 3d": 1, "Al 3p": 1, "the rest": 2}, "shares_of_the_lowest_empty_state_percent": {"Ca 3d": 73, "Al 3p": 2, "the rest": 25}}, "ground_state": {"method": "r²SCAN", "program": "our DFT code", "energy_above_hull_meV_per_atom": 15, "magnetic_order": "none"}, "notes_on_the_results": {"notes": ["Part of Al 3p lies far down, among the s bands, which pull its lower mark down to −12.4 eV, and can pull its centre too, which comes out at −6.06 eV, so neither is given as a value.", "The rest of the states lies in shells that aren't named, such as most elements' outer s, or in no orbital, as between the atoms. At the conduction-band bottom it is so large that the named shells are a poor description. Most metals' empty p shells aren't projected on, so their neighbours' counts and shares take in part of that weight."]}, "run_times": {"this_property": ["Our DFT code, r²SCAN single point with density of states, 2 runs (14 atoms, 75 k-points, 726-point k-mesh for the density of states): 20 to 22 s each on 16 vCPUs (AMD EPYC).", "Of these, the runs added for the analysis of the shells (methods run: r²SCAN) used 5.9 vCPU-minutes.", "Of these, the runs added for the analysis of the band edges (methods run: r²SCAN) used 5.3 vCPU-minutes.", "A calculation may also rest on runs that weren't added for it."]}}